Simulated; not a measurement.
{"title": "SiHCl₃(g) → SiCl₃* + H*, at the two atoms of one dimer (bare Ge and bare Sn) on otherwise H-covered Ge(001)-2×1", "sort": "dissociative adsorption", "process": "epitaxy on Ge from the vapour, or its doping, pretreatment or contamination", "equation": "SiHCl₃(g) → SiCl₃* + H*", "surface": "H-covered Ge(001)-2×1: rows of dimers, eight to a cell. Each dangling bond bears H, except at the reacting site. The site is the two atoms of one dimer (Ge and Sn), which are bare. What it costs to uncover a site isn't counted. In the equation, * marks a group on the surface.", "molecules": ["trichlorosilane"], "series": [{"series": "dissociative adsorption, as the site's atoms change (reaction: SiHCl₃(g) → SiCl₃* + H*; crystal: Ge; face: (001)-2×1; cover of the other sites: H; site: the two atoms of one dimer)", "what_changes": "the site's atoms", "here": "at the two atoms of one dimer (bare Ge and bare Sn)"}, {"series": "dissociative adsorption, as the reaction changes (crystal: Ge; face: (001)-2×1; cover of the other sites: H; at the two atoms of one dimer (bare Ge and bare Sn))", "what_changes": "the reaction", "here": "SiHCl₃(g) → SiCl₃* + H*"}, {"series": "dissociative adsorption, as the cover of the other sites changes (reaction: SiHCl₃(g) → SiCl₃* + H*; crystal: Ge; face: (001)-2×1; at the two atoms of one dimer (bare Ge and bare Sn))", "what_changes": "the cover of the other sites", "here": "H"}], "method": {"slab": "The slab has 7 atomic layers, and was built at the bulk's r²SCAN+rVV10 lattice constants. Its lowest two layers are held, as is the underside's ending of H. The top's reconstruction and cover were chosen, and weren't tested against others. For this record DFT relaxed all but the 64 held atoms of the slab's 158 (SnGe₁₁₁H₄₆), in a periodic cell of 16.00 by 16.00 Å at 90° (2.56 nm²) that is 27.5 Å high.", "dft": "Plane-wave PAW DFT in our DFT code, with a cutoff of 510 eV (around which the plane waves fade out), the single k-point (0.25, 0.25), Gaussian smearing of 0.02 eV and a dipole correction. Each gas is one molecule in a box, at the same cutoff. Structures were converged on r²SCAN+rVV10's own forces, to 0.03 eV/Å unless a doubt says otherwise, by our optimiser, in which a learned potential only chooses the next point. Each energy is then a single point with a search for lower electronic states, magnetic ones included. The values in HSE06-D3(BJ), rev-vdW-DF2 and RPBE are such single points on r²SCAN+rVV10's structures, and not those methods' own minima or saddles. RPBE has no dispersion term, so can put a state that dispersion binds, as it does a large adsorbed molecule, far too high.", "search": "Paths were searched with the potential PET-MAD (PET-MAD-S 1.6, learned from r²SCAN without spin), with D3(BJ) added. From 2 choices of reacting atoms it relaxed 96 poses with the bonds half made, tried to climb from 6 of them to saddles, and drove the bonds from 26 other starts, and found 15 paths, repeats included. The choices were of these sorts: SiCl₃ goes to the Ge atom and H to the Sn atom; SiCl₃ goes to the Sn atom and H to the Ge atom. 2 of the lowest paths were then tried in DFT. The record gives one that runs downhill from the gas if there is one, and otherwise the lowest, preferring those without side reactions. Each saddle has a negative curvature in DFT, and was followed down on both sides. A lower path, or another reaction altogether, may exist. Any barrier between the gas and the path's start wasn't searched for in DFT.", "clusters": "A value “on a cluster” is the slab's in HSE06-D3(BJ), plus the named method's less HSE06-D3(BJ)'s on H13Cl3Ge8SiSn, which is cut from each structure around the reacting atoms, with H on its 12 cut bonds. A gas is its own cluster. Those runs are our DFT code's, all-electron and scalar-relativistic, with the functionals in x2c-TZVPPall with added diffuse functions, and with no counterpoise correction. Whatever the cluster leaves out, such as most of a molecule's binding by dispersion, stays the hybrid's. As a test of the cut, the change from r²SCAN+rVV10 to HSE06-D3(BJ) in the barrier differs by 0.09 eV between cluster and slab, or 12% of that value.", "zero_point_terms": "They are harmonic, from the vibrations of 11 atoms at and around the reacting bonds, with all the others held. Each is for r²SCAN+rVV10's own states, and needn't suit a method whose value is between others.", "warnings": "The optimiser's points go through the program's interface for dynamics, which can warn of a trajectory's energy whenever the search jumps to an unrelated structure. A real change of electronic state at a given structure shows against its single point, and is then listed as a doubt."}, "known_errors": ["This sort of step missed our check against measurements. Against 3 measured activation energies of hydrides' and HCl's sticking on Si(001) and Ge(001), with zero-point terms added and the lowest of our mechanisms for each, r²SCAN+rVV10 was off by 0.33 eV on average (98% of their mean size), and too low in each. On the same structures the error was 0.26 eV (77%) in HSE06-D3(BJ), 0.21 eV (62%) in rev-vdW-DF2, 0.19 eV (57%) in RPBE. An apparent activation energy of sticking is only a rough measure of the saddle's energy from the gas.", "In 94 random steps of this kind, a second search with two to four times the tries found a path more than 0.1 eV lower, or one with no barrier, in 6, where barriers averaged 1.0 eV. Six slower ones hadn't ended, and neither search can find a mechanism that wasn't among its routes.", "On our structures, mostly of non-metals, VASP's single points repeated 133 of r²SCAN+rVV10's barriers to 0.008 eV on average (1% of their mean size), and 159 reaction energies to 0.012 eV (1%). A finer k-mesh moved such values by under 0.01 eV on average (under 1%), and by 0.17 eV at most.", "Energies are electronic ones, extrapolated to no smearing, with no zero-point, thermal or entropy terms and no spin–orbit coupling. They hold for this slab and coverage, and the slab's size wasn't varied for this case."], "reacting_bonds": {"site_and_mechanism": "SiCl₃ goes to the Sn atom and H to the Ge atom", "bonds_to_form": ["Si159–Sn12", "H163–Ge11"], "bonds_to_break": ["Si159–H163"]}, "outcome": "One saddle was found on the path.", "values": [{"quantity": "barrier"}, {"quantity": "saddle's energy from the gas"}, {"quantity": "reverse barrier"}, {"quantity": "largest rise"}, {"quantity": "adsorption energy", "definition": "The energy of the adsorbed complex less that of the reactants apart. It's negative where the gas binds, before it reacts. Only places near the reacting sites were searched.", "eV": {"r²SCAN+rVV10": -0.44, "HSE06-D3(BJ)": -0.62, "rev-vdW-DF2": -0.4, "RPBE": 0.26, "ωB97M-V on a cluster": -0.6}, "agreement": "The slab's 3 methods with dispersion agree on the sign, and span 0.22 eV, or 50% of r²SCAN+rVV10's value. RPBE, without dispersion, has the opposite sign to r²SCAN+rVV10.", "zero_point_term_to_add_eV": {"r²SCAN+rVV10": 0.01}}, {"quantity": "reaction energy", "definition": "The energy of the path's end less that of the reactants apart. It's negative where the step releases energy. The product is the minimum in which this path ends, and may not be the lowest.", "eV": {"r²SCAN+rVV10": -1.54, "HSE06-D3(BJ)": -1.73, "rev-vdW-DF2": -1.16, "RPBE": -0.53, "ωB97M-V on a cluster": -1.72}, "agreement": "The slab's 3 methods with dispersion agree on the sign, and span 0.57 eV, or 37% of r²SCAN+rVV10's value. RPBE, without dispersion, has the same sign as r²SCAN+rVV10.", "zero_point_term_to_add_eV": {"r²SCAN+rVV10": -0.01}}], "states": {"about": "All of these are r²SCAN+rVV10's, unless a key names another method. An atom's number is its place in the cell, and a bonded neighbour is any atom within about 1.3 times the sum of the covalent radii, which at a saddle can be a mere contact. Energies count from the surface before the step, with any arriving gas far away. An imaginary wavenumber is from DFT's curvature along a direction that the optimiser's model gave, so its size is a lower limit. Stiff vibrations are the harmonic ones above 1300 cm⁻¹, of the atoms around the reacting bonds alone. Bader's charges are left out where their basins were doubtful, and on a slab with covalent bonds between like atoms, where their signs can mislead. Löwdin's are on another scale, and are too positive by the electrons that their orbitals miss, as their mean shows. A slab's gap and edges are those of the whole thin slab at its k-points, surface states and underside included, so they aren't the material's own. Those points omit Γ, so they can overstate even the slab's gap, and serve only to compare states. Where a molecule has no bound empty level, its LUMO is a state of its box. The dipole is the whole cell's, and is positive where its positive end is on top.", "in_order": [{"state": "the surface before the step", "is": "a minimum", "bonded_neighbours_Å": {"Ge11": "Ge23 2.43, Ge27 2.43, Sn12 2.73", "Sn12": "Ge28 2.71, Ge24 2.71, Ge11 2.73"}, "loewdin_charges_e": {"Ge11": 0.16, "Sn12": 0.08, "mean of all atoms": 0.03}, "gap_eV": {"r²SCAN+rVV10": 1.05, "HSE06-D3(BJ)": 1.43}, "band_edges_from_the_vacuum_eV": {"r²SCAN+rVV10": {"highest_filled": -5.06, "lowest_empty": -4.02}, "HSE06-D3(BJ)": {"highest_filled": -5.22, "lowest_empty": -3.79}}, "dipole_e_Å": 0.17}, {"state": "the arriving gas", "is": "a molecule of SiHCl₃", "lengths_Å": {"Si159–H163": 1.47}, "stiff_vibrations_per_cm": [2303], "bonded_neighbours_Å": {"Si159": "H163 1.47, Cl162 2.03, Cl160 2.03, Cl161 2.03", "H163": "Si159 1.47"}, "loewdin_charges_e": {"Si159": 1.09, "H163": -0.08, "mean of all atoms": 0.07}, "homo_lumo_gap_eV": {"r²SCAN+rVV10": 7.45, "HSE06-D3(BJ)": 8.21}}, {"state": "the adsorbed complex", "is": "a minimum off the path, the lowest that was found with the gas whole, which may lie at another site", "energy_eV": -0.44, "lengths_Å": {"Si159–H163": 1.47, "Cl161–Ge11": 3.19, "Cl161–Ge27": 3.8}, "stiff_vibrations_per_cm": [2285], "bonded_neighbours_Å": {"Ge11": "Ge27 2.43, Ge23 2.44, Sn12 2.74", "Ge27": "Ge11 2.43, Ge15 2.45, Ge43 2.47, Ge42 2.47", "Si159": "H163 1.47, Cl160 2.02, Cl162 2.03, Cl161 2.05", "Cl161": "Si159 2.05", "H163": "Si159 1.47"}, "loewdin_charges_e": {"Ge11": 0.15, "Ge27": -0.01, "Si159": 1.06, "Cl161": -0.18, "H163": -0.09, "mean of all atoms": 0.03}, "gap_eV": {"r²SCAN+rVV10": 1.18, "HSE06-D3(BJ)": 1.57}, "dipole_e_Å": 0.21}, {"state": "the path's start", "is": "a minimum", "energy_eV": -0.32, "lengths_Å": {"Si159–Sn12": 4.34, "H163–Ge11": 2.18, "Si159–H163": 1.49}}, {"state": "the saddle", "is": "a saddle", "energy_eV": 0.33, "lengths_Å": {"Si159–Sn12": 2.95, "H163–Ge11": 1.74, "Si159–H163": 1.66}, "angles_deg": {"H163–Si159–Sn12": 78, "Si159–H163–Ge11": 131}, "imaginary_wavenumber_per_cm": 84, "stiff_vibrations_per_cm": [1387], "bonded_neighbours_Å": {"Ge11": "H163 1.74, Ge27 2.44, Ge23 2.44, Sn12 2.69", "Sn12": "Ge28 2.65, Ge24 2.66, Ge11 2.69, Si159 2.95", "Si159": "H163 1.66, Cl161 2.06, Cl160 2.06, Cl162 2.09, Sn12 2.95", "H163": "Si159 1.66, Ge11 1.74"}, "loewdin_charges_e": {"Ge11": 0.11, "Sn12": 0.08, "Si159": 0.96, "H163": -0.08, "mean of all atoms": 0.03}, "gap_eV": {"r²SCAN+rVV10": 1.3, "HSE06-D3(BJ)": 1.65}, "dipole_e_Å": -0.21}, {"state": "the path's end", "is": "a minimum", "energy_eV": -1.54, "lengths_Å": {"Si159–Sn12": 2.57, "H163–Ge11": 1.54, "Si159–H163": 4.66}, "stiff_vibrations_per_cm": [2056], "bonded_neighbours_Å": {"Ge11": "H163 1.54, Ge23 2.45, Ge27 2.45, Sn12 2.67", "Sn12": "Si159 2.57, Ge28 2.61, Ge24 2.61, Ge11 2.67", "Si159": "Cl162 2.05, Cl161 2.06, Cl160 2.06, Sn12 2.57", "H163": "Ge11 1.54"}, "loewdin_charges_e": {"Ge11": 0.05, "Sn12": 0.19, "Si159": 0.88, "H163": -0.01, "mean of all atoms": 0.03}, "gap_eV": {"r²SCAN+rVV10": 1.77, "HSE06-D3(BJ)": 2.16}, "dipole_e_Å": -0.01}]}, "structures": {"about": "Positions in Å of the reacting groups and the atoms that hold them, with the vacuum along +z. The slab is periodic in its plane, so two bonded atoms may be printed a cell apart. The minima and saddles are r²SCAN+rVV10's.", "the path's start": "Ge11 8.99 8.00 15.06; Sn12 11.57 8.00 16.01; Ge23 8.08 5.96 14.07; Ge24 11.91 6.06 14.15; Ge27 8.09 10.04 14.06; Ge28 11.91 9.94 14.15; Si159 7.88 8.02 18.31; Cl160 8.93 9.68 18.82; Cl161 8.87 6.34 18.85; Cl162 6.04 8.06 19.14; H163 7.71 8.02 16.82", "the saddle": "Ge11 8.84 8.00 15.08; Sn12 11.44 8.00 15.76; Ge23 8.07 5.92 14.06; Ge24 11.93 5.98 14.12; Ge27 8.08 10.07 14.05; Ge28 11.93 10.02 14.11; Si159 9.62 8.03 18.08; Cl160 10.58 9.71 18.80; Cl161 10.31 6.18 18.65; Cl162 7.87 8.16 19.22; H163 8.56 8.04 16.80", "the path's end": "Ge11 8.60 8.00 15.39; Sn12 11.26 8.01 15.49; Ge23 8.11 5.99 14.08; Ge24 11.92 5.92 14.06; Ge27 8.10 10.01 14.08; Ge28 11.91 10.08 14.05; Si159 12.51 8.10 17.74; Cl160 13.82 9.69 17.73; Cl161 13.63 6.40 18.01; Cl162 11.29 8.32 19.37; H163 7.95 8.00 16.78"}, "run_times": ["relaxations with the learned potential PET-MAD and D3(BJ) (158 atoms): 48 s on 8 vCPUs (AMD EPYC).", "r²SCAN+rVV10 relaxation in our DFT code, with the learned potential PET-MAD choosing the steps, 6 runs (158 to 163 atoms): 99 to 571 s each on 16 vCPUs (AMD EPYC, Intel Xeon).", "r²SCAN+rVV10 single point in our DFT code, with a search for lower electronic states, 9 runs (158 to 163 atoms): 179 to 981 s each on 16 vCPUs (AMD EPYC, AMD EPYC 9755, Intel Xeon, Intel Xeon 6975P-C).", "search for the step's paths with the learned potential PET-MAD and D3(BJ) (163 atoms): 7,137 s on 16 vCPUs (AMD EPYC).", "r²SCAN+rVV10 relaxation of a molecule in our DFT code, with the learned potential PET-MAD choosing the steps (5 atoms): 15 s on 8 vCPUs (AMD EPYC).", "r²SCAN+rVV10 single point of a molecule in our DFT code, with a search for lower electronic states (5 atoms): 18 s on 8 vCPUs (AMD EPYC).", "r²SCAN+rVV10 search for saddles and their ends in our DFT code, with the learned potential PET-MAD choosing the steps (163 atoms): 2,354 s on 16 vCPUs (AMD EPYC).", "rev-vdW-DF2 single point of a molecule in our DFT code, with a search for lower electronic states (5 atoms): 12 s on 8 vCPUs (AMD EPYC).", "RPBE single point of a molecule in our DFT code, with a search for lower electronic states (5 atoms): 7 s on 8 vCPUs (AMD EPYC).", "HSE06-D3(BJ) single point of a molecule in our DFT code, with a search for lower electronic states (5 atoms): 16 s on 8 vCPUs (AMD EPYC).", "rev-vdW-DF2 single point in our DFT code, with a search for lower electronic states (158 atoms): 657 s on 16 vCPUs (Intel Xeon).", "RPBE single point in our DFT code, with a search for lower electronic states (158 atoms): 321 s on 16 vCPUs (Intel Xeon).", "HSE06-D3(BJ) single point in our DFT code, with a search for lower electronic states (158 atoms): 40 s on one H100.", "rev-vdW-DF2 single points on 3 structures in our DFT code, with a search for lower electronic states (163 atoms): 917 s on 16 vCPUs (Intel Xeon).", "RPBE single points on 3 structures in our DFT code, with a search for lower electronic states (163 atoms): 667 s on 16 vCPUs (AMD EPYC).", "HSE06-D3(BJ) single points on 3 structures in our DFT code, with a search for lower electronic states (163 atoms): 137 s on one H100.", "r²SCAN+rVV10 force constants by finite differences in our DFT code, 4 runs (158 to 163 atoms): 1,089 to 5,458 s each on 16 vCPUs (AMD EPYC, Intel Xeon).", "r²SCAN+rVV10 force constants by finite differences in our DFT code (5 atoms): 65 s on 8 vCPUs (AMD EPYC).", "single points of a molecule or a capped cluster in HSE06-D3(BJ), ωB97M-V, r²SCAN+rVV10, in a triple-zeta basis, in our DFT code, 2 runs (5 to 21 atoms): 5 to 44 s each on 8 vCPUs (AMD EPYC, AMD EPYC 9755).", "single points of a molecule or a capped cluster in HSE06-D3(BJ), ωB97M-V, r²SCAN+rVV10, in a triple-zeta basis, in our DFT code, 3 runs (26 atoms): 49 to 83 s each on 16 vCPUs (AMD EPYC, Intel Xeon)."]}